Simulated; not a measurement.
{"formula": "Na3Mn2PaTe6", "space_group": "C2/m", "property": "orbital make-up of the electronic states", "method": {"name": "r²SCAN+rVV10, with Löwdin's projections of the states", "program": "our DFT code", "known_error": "In our tests on 61 crystals, our DFT code and VASP agreed within 0.05 eV on a centre and 1 point on a share nine times in ten, but another choice of orbitals often changes a share by 10 to 60% of itself, and typically moves a centre by 0.1 eV, or by 0.3 for an early metal's d and 0.7 for a metal's p."}, "notes": ["Our DFT code projects the states on free atoms' orbitals, made orthogonal by Löwdin's method, and our own script averages over energy, so counts and shares are approximate.", "A shell's centre is the mean energy of the middle 80% of its filled states, over all its element's atoms, and its marks are the means around their 10% and 90% points. Its count includes its share of the bonds, so a formally empty shell has one too.", "Energies are from the valence-band top, and states are counted down to −12 eV, or −17 for Pa 6d, Te 5s and Te 5p. A shell may have gaps between its marks, so its centre is a mean and needn't be a level. Weight in a distant band can pull a mark far out, and the centre too.", "In reality the 5f states of Pa are much changed by spin–orbit coupling and by correlation, which are left out, so their figures are only a rough guide.", "The shares of the highest filled and the lowest empty state are means over any states that are degenerate with them. Those within 0.3 eV can differ, since a flatter band nearby can outweigh that state.", "The rest of the states lies in shells that aren't named, such as most elements' outer s, or in no orbital, as between the atoms. Most metals' empty p shells aren't projected on, so their neighbours' counts and shares take in part of that weight.", "The d shell of Pa is wide enough to take in part of the neighbours' states, so its weight in the filled states can be too high.", "These states are calculated without spin–orbit coupling, which would split Te 5p.", "The remaining notes are on the crystal's structure and ground state.", "Few compounds of Pa have been made, so a missing competing phase is likelier than usual.", "Without a U, the gap in r²SCAN+rVV10 of a compound with moments on an open d shell can be several times too narrow.", "With spin–orbit coupling a gap in r²SCAN+rVV10 is usually too narrow, so it needn't be nearer the real one than the gap without.", "r²SCAN+rVV10 can choose the wrong magnetic order, or give one to a crystal that really has none."], "structure": {"cell": {"a": 7.346, "b": 12.708, "c": 7.816, "beta": 108.27}, "sites": [["Na", "2a", 0, 0, 0], ["Na", "4g", 0, 0.337, 0], ["Mn", "4h", 0, 0.1674, 0.5], ["Pa", "2d", 0, 0.5, 0.5], ["Te", "4i", 0.2329, 0, 0.7231], ["Te", "8j", 0.2452, 0.3295, 0.7253]], "relaxed_in": "r²SCAN+rVV10", "starting_structure": "a calculated one from the Alexandria database"}, "values": {"filled_shells": {"Mn 3d": {"electrons_per_atom": 5.4, "centre_eV": -3.13, "lower_mark_eV": -3.8, "upper_mark_eV": -1.3}, "Pa 6d": {"electrons_per_atom": 2.8, "centre_eV": null, "lower_mark_eV": null, "upper_mark_eV": -1.4}, "Pa 5f": {"electrons_per_atom": 1.7, "centre_eV": -1.11, "lower_mark_eV": -2.6, "upper_mark_eV": -0.3}, "Te 5s": {"electrons_per_atom": 1.8, "centre_eV": -10.53, "lower_mark_eV": -11.0, "upper_mark_eV": -9.1}, "Te 5p": {"electrons_per_atom": 4.8, "centre_eV": -2.12, "lower_mark_eV": -3.8, "upper_mark_eV": -0.6}}, "shares_within_0.3_eV_of_the_valence_band_top_percent": {"Te 5p": 69, "Mn 3d": 16, "Pa 5f": 9, "Pa 6d": 2, "Te 5s": 1, "the rest": 2}, "shares_within_0.3_eV_of_the_conduction_band_bottom_percent": {"Pa 5f": 92, "Te 5p": 4, "Mn 3d": 2, "Pa 6d": 1, "the rest": 2}, "shares_of_the_highest_filled_state_percent": {"Te 5p": 68, "Pa 5f": 16, "Mn 3d": 14, "Pa 6d": 1, "Te 5s": 1, "the rest": 1}, "shares_of_the_lowest_empty_state_percent": {"Pa 5f": 98, "Mn 3d": 1, "the rest": 1}}, "ground_state": {"method": "r²SCAN+rVV10", "program": "our DFT code", "energy_above_hull_meV_per_atom": 8, "magnetic_order": "antiferromagnetic"}, "notes_on_the_results": {"notes": ["Part of Pa 6d lies far down, among the s bands, which pull its lower mark down to −10.6 eV, and can pull its centre too, which comes out at −3.68 eV, so neither is given as a value."]}, "run_times": {"this_property": ["Our DFT code, r²SCAN+rVV10 single point with density of states (12 atoms, 100 k-points, 648-point k-mesh for the density of states, spin-polarised): 4.1 min on 16 vCPUs (Intel Xeon)."]}}